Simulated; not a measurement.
{"formula": "K3Ag3As2", "space_group": "R-3m", "property": "lattice thermal conductivity", "of": {"temperature_K": 300}, "method": {"name": "the phonons' Boltzmann equation with three-phonon, four-phonon and isotope scattering, and wave-like tunnelling between branches, on forces from r²SCAN+rVV10", "program": "The DFT code, phono3py 4.13 and FourPhonon 1.3, with our own scripts for the force constants", "known_error": "In our test of r²SCAN near 300 K on 44 crystals that are bonded in three dimensions, it lay typically 13% above single crystals' measured values and 50% above polycrystals', and one in ten was off by a factor of 2."}, "notes": ["The conductivity is a mean over directions, for the perfect lattice as it is at 0 K, whether or not that survives to this temperature.", "The force constants were fitted to the forces in 108 randomly displaced supercells, with Born charges found by perturbation theory with r²SCAN.", "The strongest bonds set the cubic forces' share, which says little of a loosely held atom.", "The carriers' medians are weighted by the heat that each mode carries, and that of the free path needn't be the product of the other two. These medians follow whichever modes still carry the heat, so more scattering can raise them.", "Branches are counted from the lowest at each wavevector.", "The phonons' mesh has 1,521 wavevectors, and a listed mode's share of the heat is that of all its equivalent wavevectors together. The modes nearest Γ also stand for the longer waves that the mesh misses, so their shares, and those of the lowest frequencies, depend on the mesh.", "Tunnelling between branches is in the conductivity, and is left out of the shares of the heat and of the medians.", "Wavevectors q are in the reciprocal axes of the conventional cell.", "The remaining notes are on the crystal's structure and ground state.", "The gap in r²SCAN+rVV10 is typically 20 to 30% too narrow, by our tests."], "caution": "Some of these results are doubtful; see the notes after them.", "structure": {"cell": {"a": 5.909, "c": 21.313}, "sites": [["K", "3a", 0, 0, 0], ["K", "6c", 0, 0, 0.4089], ["Ag", "9d", 0.5, 0, 0.5], ["As", "6c", 0, 0, 0.2557]], "relaxed_in": "r²SCAN+rVV10", "starting_structure": "a measured one from the Crystallography Open Database"}, "values": {"conductivity_W_per_m_K": 0.95, "conductivity_by_axis_W_per_m_K": {"a": 1.0, "b": 1.0, "c": 0.8}, "isotopically_pure_conductivity_W_per_m_K": 0.95, "conductivity_in_100_nm_grains_W_per_m_K": 0.81, "conductivity_by_axis_within_one_100_nm_grain_W_per_m_K": {"a": 0.89, "b": 0.89, "c": 0.64}, "frequency_below_which_heat_is_carried_in_100_nm_grains_cm-1": {"50%": 38, "90%": 124}, "percent_of_heat_by_the_lowest_three_branches_in_100_nm_grains": 75, "lattice_thermal_diffusivity_mm2_per_s": 0.63, "isochoric_heat_capacity_MJ_per_m3_K": 1.5, "heat_carriers": {"median_free_path_nm": 10, "median_speed_km_per_s": 1.7, "median_lifetime_ps": 5.5, "percent_of_heat_capacity_that_carries_half_the_heat": 1.4}, "frequency_below_which_heat_is_carried_cm-1": {"50%": 34, "90%": 118}, "percent_of_heat_by_frequency_cm-1": {"0 to 20": 25, "20 to 40": 35, "40 to 60": 18, "60 to 80": 5, "80 to 100": 4, "100 to 120": 3, "120 to 140": 4, "140 to 160": 1, "over 160": 4}, "percent_of_heat_by_branch": {"1": 22, "2": 29, "3": 28, "4": 0, "5": 0, "6": 1, "7 to 24": 20}, "modes_that_carry_the_most_heat": [{"branch": 3, "at": "q = (1/13, 0, 0)", "equivalent_wavevectors": 6, "frequency_cm-1": 17, "speed_km_per_s": 3.5, "lifetime_ps": 23, "percent_of_heat": 4.3}, {"branch": 2, "at": "q = (1/13, 0, 0)", "equivalent_wavevectors": 6, "frequency_cm-1": 10, "speed_km_per_s": 2.2, "lifetime_ps": 46, "percent_of_heat": 3.4}, {"branch": 3, "at": "q = (0, 0, 1/3)", "equivalent_wavevectors": 2, "frequency_cm-1": 18, "speed_km_per_s": 3.3, "lifetime_ps": 34, "percent_of_heat": 2.2}, {"branch": 3, "at": "q = (0, 1/13, 1/3)", "equivalent_wavevectors": 6, "frequency_cm-1": 25, "speed_km_per_s": 3.2, "lifetime_ps": 15, "percent_of_heat": 2.2}, {"branch": 3, "at": "q = (1/13, 0, 1/3)", "equivalent_wavevectors": 6, "frequency_cm-1": 22, "speed_km_per_s": 2.9, "lifetime_ps": 14, "percent_of_heat": 1.7}, {"branch": 1, "at": "q = (1/13, 0, 0)", "equivalent_wavevectors": 6, "frequency_cm-1": 8, "speed_km_per_s": 1.9, "lifetime_ps": 31, "percent_of_heat": 1.7}, {"branch": 2, "at": "q = (0, 1/13, 1/3)", "equivalent_wavevectors": 6, "frequency_cm-1": 14, "speed_km_per_s": 2.1, "lifetime_ps": 26, "percent_of_heat": 1.6}, {"branch": 2, "at": "q = (1/13, 0, 1/3)", "equivalent_wavevectors": 6, "frequency_cm-1": 16, "speed_km_per_s": 2.1, "lifetime_ps": 24, "percent_of_heat": 1.6}], "heat_capacity_weighted_anharmonic_linewidth_percent_of_frequency": 3.4, "cubic_forces_at_classical_thermal_displacements_percent_of_harmonic": 25, "four_phonon_percent_of_heat_carrying_phonons_scattering": 14, "tunnelling_percent_of_conductivity": 13}, "ground_state": {"method": "r²SCAN+rVV10", "program": "dft", "energy_above_hull_meV_per_atom": 0, "magnetic_order": "none"}, "notes_on_the_results": {"notes": ["The conductivity would be 18% higher without four-phonon scattering, and 1% higher in the relaxation-time approximation.", "Our own correction for the longest sound waves, which phono3py's mesh samples poorly, gives 8% of the conductivity.", "The grains' walls are taken to scatter every phonon. The conductivity in grains includes 0.12 W/(m K) of tunnelling, which was calculated again with the walls' scattering added to the modes' widths. The values by axis within one grain include tunnelling.", "Tunnelling isn't calculated again for the mean values without four-phonon scattering and with one isotope of each element, but is held at 0.12 W/(m K).", "By the fitted force constants, the lowest optical mode at Γ is 64 cm⁻¹, with 88% of its kinetic energy on Ag; and the lowest mode of the waves that double the cell, at q = (0, 0, 3/2), is 29 cm⁻¹, moving the atoms mostly perpendicular to c, with 66% of its kinetic energy on Ag and 25% on As. Under 40 cm⁻¹ the fit can be off by tens of cm⁻¹, and can hide a weak instability. A mode can be low because its atoms are heavy, so these shares needn't show which atom is held most loosely.", "A separate calculation of its harmonic spectrum, by frozen waves, found no imaginary mode at its own wavevectors."]}, "run_times": {"this_property": ["Drawing of randomly displaced supercells: 1 s on 4 vCPUs (Intel Xeon).", "r²SCAN+rVV10 single point, 92 runs: from 11 s (32 atoms, 12 k-points) to 30 s (40 atoms, 18 k-points) on 16 vCPUs (AMD EPYC), summing to 24 min.", "r²SCAN+rVV10 single point, 20 runs (24 atoms): from 19 s (9 k-points) to 31 s (12 k-points) on 4 vCPUs (AMD EPYC), summing to 8.6 min.", "r²SCAN DFPT permittivity and Born charges with their ground state (8 atoms, 128 k-points, further k-points of its own for the field's response): 22 s on 16 vCPUs (AMD EPYC).", "phono3py and FourPhonon, phonon Boltzmann transport with three-phonon scattering and randomly sampled four-phonon processes, after a fit of force constants to given forces (8 atoms, 1,521 three-phonon q-points): 3.0 min on 16 vCPUs (Intel Xeon).", "Together these used 8.0 vCPU-hours."]}}